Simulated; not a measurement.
{"formula": "CaLaIr4", "space_group": "F-43m", "property": "orbital make-up of the electronic states", "method": {"name": "r²SCAN, with Löwdin's projections of the states", "program": "our DFT code", "known_error": "In our tests on 61 crystals, our DFT code and VASP agreed within 0.05 eV on a centre and 1 point on a share nine times in ten, but another choice of orbitals often changes a share by 10 to 60% of itself, and typically moves a centre by 0.1 eV, or by 0.3 for an early metal's d and 0.7 for a metal's p."}, "notes": ["Our DFT code projects the states on free atoms' orbitals, made orthogonal by Löwdin's method, and our own script averages over energy, so counts and shares are approximate.", "A shell's centre is the mean energy of the middle 80% of its filled states, over all its element's atoms, and its marks are the means around their 10% and 90% points. Its count includes its share of the bonds, so a formally empty shell has one too.", "Energies are from the Fermi level, and states are counted down to −12 eV, or −17 for La 5d. A shell may have gaps between its marks, so its centre is a mean and needn't be a level. Weight in a distant band can pull a mark far out, and the centre too.", "Densities of states are of both spins, and are converged to about 5%, except beside narrow peaks and in dips. Those at the Fermi level are averaged over about 0.1 eV, so beside a steep edge they take in its tail.", "The rest of the states lies in shells that aren't named, such as most elements' outer s, or in no orbital, as between the atoms. Most metals' empty p shells aren't projected on, so their neighbours' counts and shares take in part of that weight.", "The empty d shell of Ca is projected on for the shares, and not for the counts.", "The d shells of Ca and La are wide enough to take in part of the neighbours' states, so their weight in the filled states and at the Fermi level can be too high.", "The f shell of La is empty in the free atom, so its count is mixed in from other states, and its weight in the filled states and at the Fermi level depends much on the projection.", "These states are calculated without spin–orbit coupling, which would split Ir 5d."], "structure": {"cell": {"a": 7.628}, "sites": [["Ca", "4a", 0, 0, 0], ["La", "4c", 0.25, 0.25, 0.25], ["Ir", "16e", 0.6253, 0.6253, 0.6253]], "relaxed_in": "r²SCAN", "starting_structure": "a calculated one from the Alexandria database"}, "values": {"filled_shells": {"La 5d": {"electrons_per_atom": 2.4, "centre_eV": -2.91, "lower_mark_eV": -5.3, "upper_mark_eV": -0.9}, "La 4f": {"electrons_per_atom": 0.3, "centre_eV": -1.87, "lower_mark_eV": -4.2, "upper_mark_eV": -0.4}, "Ir 5d": {"electrons_per_atom": 8.0, "centre_eV": -2.65, "lower_mark_eV": -4.9, "upper_mark_eV": -0.6}}, "states_at_the_fermi_level_per_eV_per_atom": 1.06, "mean_states_per_eV_per_atom_in_ranges_from_the_fermi_level": {"−1.5 to 0 eV": 1.18, "−0.3 to 0 eV": 1.04, "0 to 0.3 eV": 0.66, "0 to 1.5 eV": 0.56}, "shares_at_the_fermi_level_percent": {"Ir 5d": 88, "La 5d": 5, "Ca 3d": 2, "La 4f": 1, "the rest": 4}, "states_at_the_fermi_level_per_eV_per_atom_of_its_element": {"Ca 3d": 0.12, "La 5d": 0.29, "La 4f": 0.066, "Ir 5d": 1.41}}, "ground_state": {"method": "r²SCAN", "program": "our DFT code", "energy_above_hull_meV_per_atom": 8, "magnetic_order": "none"}, "notes_on_the_results": {"notes": ["Within 1.5 eV of the Fermi level the density of states, per eV and atom and averaged over about 0.1 eV, is highest (2.01) at −0.75 eV. It stays above half of that from −1.13 to −0.48 eV. Within 1.5 eV of the Fermi level it is lowest (0.22) at the upper end of that range."]}, "run_times": {"this_property": ["Our DFT code, r²SCAN single point with density of states, 2 runs (6 atoms, 8×8×8 k-mesh, 15×15×15 k-mesh for the density of states): 31 to 32 s each on 4 vCPUs (AMD EPYC).", "Of these, the runs added for the analysis of the shells (methods run: r²SCAN) used 2.1 vCPU-minutes.", "Of these, the runs added for the analysis of the Fermi level (methods run: r²SCAN) used 2.1 vCPU-minutes.", "A calculation may also rest on runs that weren't added for it."]}}